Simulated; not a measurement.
{"formula": "Sn2Te5", "space_group": "C2/m", "property": "Seebeck coefficient against doping and temperature", "of": {"carriers": "holes"}, "method": {"name": "Boltzmann equation at a constant relaxation time, on HSE06's bands with spin–orbit coupling, as our own script fitted them to its levels and r²SCAN's", "program": "The DFT code and BoltzTraP2 26.3.1", "known_error": "In our tests on five undoped semimetals at 300 K, it had the wrong sign in two, and missed the measured coefficients by 8 to 79 μV/K, while it gave another, Fe₂VAl, a false gap of about 1 eV. In later tests with the DFT code on ScAs and WSi₂, whose bands overlap by over 1 eV, it had the right signs, and missed their small coefficients by up to 7 μV/K. In our tests on 16 doped crystals with gaps under 1 eV in r²SCAN, it missed 66 measured coefficients by 20 μV/K in the median, and nine in ten by under 70."}, "notes": ["BoltzTraP2 interpolated the bands from 447 k-points that symmetry leaves distinct, and misses further points near the edges by about 3 meV.", "The undoped values hang on the gap, and the coefficient above all on the assumption that electrons and holes have the same relaxation time. At 300 K they hold only for a perfect crystal, since a real one's defects can outnumber so few carriers.", "Each mass is that of one parabolic band with as many holes and the same conductivity or Seebeck coefficient. Those are of the holes alone, and count the undoped crystal's own among them.", "The values without an axis are for grains of all orientations side by side. In so low a symmetry the axes are the conductivity's principal ones, which are found anew at each doping and temperature.", "While one sign of carrier conducts, the coefficient depends on how the relaxation time changes with energy, and not on its length. The second set of values has scattering in proportion to the density of states, which in doped crystals missed measurements by more, nearly always falling short, and sometimes had the wrong sign.", "Doping only moves the Fermi level in the static crystal's bands, which is crude at 10²¹ per cm³. Phonon drag and polarons are left out, and whether the crystal can be so doped or so heated isn't calculated."], "caution": "Some of these results are doubtful; see the notes after them.", "structure": {"cell": {"a": 14.419, "b": 4.288, "c": 9.673, "beta": 124.97}, "sites": [["Sn", "4i", 0.3779, 0, 0.6386], ["Te", "2a", 0, 0, 0], ["Te", "4i", 0.1191, 0, 0.5709], ["Te", "4i", 0.3899, 0, 0.0872]], "relaxed_in": "r²SCAN+rVV10", "starting_structure": "a calculated one from the Alexandria database"}, "values": {"net_doping_per_cm3": [1e+18, 1e+19, 1e+20, 1e+21], "seebeck_coefficient_microvolt_per_K": {"300 K": [298, 124, 32, null], "600 K": [307, 200, 78, null], "900 K": [126, 234, 133, 92]}, "seebeck_coefficient_with_scattering_by_density_of_states_microvolt_per_K": {"300 K": [250, 83, -2, null], "600 K": [263, 145, 5, null], "900 K": [151, 172, 32, -67]}, "seebeck_coefficient_by_axis_microvolt_per_K": {"best conducting": {"300 K": [296, 122, 30, null], "600 K": [329, 197, 69, null], "900 K": [179, 235, 115, 65]}, "second": {"300 K": [306, 132, 41, null], "600 K": [232, 214, 98, null], "900 K": [-33, 217, 223, 143]}, "third": {"300 K": [310, 133, 37, null], "600 K": [196, 216, 127, null], "900 K": [4, 243, 158, 90]}}, "conductivity_over_relaxation_time_1e18_per_ohm_m_s": {"300 K": [0.23, 2.1, 14, null], "600 K": [0.25, 1.9, 13, null], "900 K": [0.76, 1.7, 11, 46]}, "conductivity_over_relaxation_time_by_axis_1e18_per_ohm_m_s": {"best conducting": {"300 K": [0.58, 5.3, 34, null], "600 K": [0.59, 4.7, 30, null], "900 K": [1.7, 4.0, 25, 77]}, "second": {"300 K": [0.057, 0.55, 4.6, null], "600 K": [0.073, 0.52, 4.3, null], "900 K": [0.32, 0.53, 4.1, 42]}, "third": {"300 K": [0.051, 0.5, 3.9, null], "600 K": [0.069, 0.48, 4.0, null], "900 K": [0.3, 0.53, 3.7, 19]}}, "undoped_seebeck_coefficient_microvolt_per_K": {"300 K": 136, "600 K": 95, "900 K": 82}, "undoped_seebeck_coefficient_with_scattering_by_density_of_states_microvolt_per_K": {"300 K": 78, "600 K": 106, "900 K": 130}, "undoped_seebeck_coefficient_by_axis_microvolt_per_K": {"best conducting": {"300 K": 257, "600 K": 176, "900 K": 141}, "second": {"300 K": -288, "600 K": -176, "900 K": -91}, "third": {"300 K": -79, "600 K": -46, "900 K": -37}}, "undoped_conductivity_over_relaxation_time_1e18_per_ohm_m_s": {"300 K": 0.0023, "600 K": 0.13, "900 K": 0.71}, "undoped_conductivity_over_relaxation_time_by_axis_1e18_per_ohm_m_s": {"best conducting": {"300 K": 0.005, "600 K": 0.29, "900 K": 1.5}, "second": {"300 K": 0.00098, "600 K": 0.059, "900 K": 0.32}, "third": {"300 K": 0.00089, "600 K": 0.053, "900 K": 0.3}}, "undoped_carriers_of_each_sign_per_cm3": {"300 K": 5800000000000000.0, "600 K": 4.1e+17, "900 K": 3e+18}, "fermi_level_below_the_valence_band_top_eV": {"300 K": [-0.02, 0.06, 0.29, null], "600 K": [-0.1, 0.03, 0.26, null], "900 K": [-0.13, -0.03, 0.2, 0.5]}, "conductivity_mass_in_electron_masses": {"300 K": [0.12, 0.13, 0.2, null], "600 K": [0.14, 0.15, 0.22, null], "900 K": [0.18, 0.19, 0.26, 0.61]}, "seebeck_mass_in_electron_masses": {"300 K": [0.22, 0.22, 0.23, null], "600 K": [0.22, 0.23, 0.29, null], "900 K": [0.26, 0.27, 0.37, 1.1]}, "highest_power_factor_over_relaxation_time_1e10_W_per_m_K2_s": {"300 K": 8.8, "600 K": 23, "900 K": 39}, "doping_at_that_power_factor_per_cm3": {"300 K": 6e+20, "600 K": 8e+20, "900 K": 1e+21}, "seebeck_coefficient_at_that_power_factor_microvolt_per_K": {"300 K": 47, "600 K": 72, "900 K": 92}, "with_a_coefficient_of_at_least_100_microvolt_per_K": {"highest_power_factor_over_relaxation_time_1e10_W_per_m_K2_s": {"300 K": 3.3, "600 K": 8.3, "900 K": 38}, "doping_at_that_power_factor_per_cm3": {"300 K": 7e+18, "600 K": 2e+19, "900 K": 7e+20}, "seebeck_coefficient_at_that_power_factor_microvolt_per_K": {"300 K": 144, "600 K": 142, "900 K": 101}}, "gap_of_these_bands_eV": 0.32}, "ground_state": {"method": "r²SCAN+rVV10", "program": "dft", "energy_above_hull_meV_per_atom": 74, "magnetic_order": "none"}, "notes_on_the_results": {"notes": ["The bands are r²SCAN's, corrected by a fit to HSE06's own levels at 41 k-points. Near the edges the fit misses a point that is left out of it by about 7 meV, on average.", "The bands have a gap of 0.32 eV, against a gap of 0.13 eV in r²SCAN with spin–orbit coupling. HSE06 was made self-consistent on a thin k-mesh, which can widen a narrow gap by about 0.05 eV.", "Within 0.3 eV of their top, the valence bands have maxima at the zone-boundary point k = (0, 0, 0.5) (one valley). Here k is in the reciprocal axes of the conventional cell. Valleys with a barrier of under 15 meV between them count as one.", "The undoped crystal's own electrons and holes change the coefficient by 10 μV/K or more up to 10¹⁸ per cm³ at 600 K and up to 10¹⁹ at 900 K, and the second set's often at heavier doping and lower temperature too. Those values hang on the gap, and on giving electrons and holes the same relaxation time.", "A null Seebeck coefficient at one doping is where the Fermi level would lie over 0.5 eV beyond the gap, which wasn't calculated.", "The highest power factor is sought among the dopings of 10¹⁷ to 10²¹ per cm³ that give the coefficient the carriers' own sign, and leave the Fermi level within 0.5 eV of the gap. At 600 and 900 K it is still rising at one of those limits. At 300, 600 and 900 K its coefficient is under 100 μV/K in size, so the carriers' own conduction of heat would leave a poor thermoelectric.", "The remaining notes are on the crystal's structure and ground state.", "In r²SCAN+rVV10, a gap as narrow as this crystal's is often half the real one, or less."]}, "run_times": {"this_property": ["r²SCAN single point, 2 runs (7 atoms): 7 s (180 k-points) and 10 s (48 k-points) on 4 vCPUs.", "r²SCAN single point with band energies, 2 runs (7 atoms, 108 k-points): 18 s (bands at 27 k-points) and 40 s (bands at 169 k-points) on 4 vCPUs (Intel Xeon Platinum 8375C).", "r²SCAN+SOC single point with band energies, 9 runs (7 atoms, 81 k-points): from 10 s (bands at 19 k-points) to 30 s (bands at 97 k-points) on 16 vCPUs, summing to 2.9 min.", "Gaussian-process model of a hybrid's correction to the bands, 3 runs: 1 s each on 4 vCPUs (AMD EPYC), summing to 3 s.", "HSE06+SOC single point with band energies, 2 runs (7 atoms, 24 k-points, light settings): 90 s (bands at 12 k-points) and 96 s (bands at 18 k-points) on 16 vCPUs (AMD EPYC).", "BoltzTraP2, band interpolation and Boltzmann transport (7 atoms, 6 bands, 447 irreducible k-points): 22 s on 4 vCPUs (AMD EPYC).", "BoltzTraP2, band interpolation and search for valleys (7 atoms, 6 bands, 447 irreducible k-points): 18 s on 4 vCPUs (AMD EPYC).", "Together these used 1.7 vCPU-hours."]}}